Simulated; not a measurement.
{"formula": "Sn2Se3S", "space_group": "Pmn2_1", "property": "relaxed structure and formation energy", "method": {"name": "r²SCAN+rVV10", "program": "dft", "known_error": "On layered crystals in our tests, it missed measured formation enthalpies by 0.08 eV per atom and volumes by 1.9% on average. Its competing phases and elements may have used any of our builds. Put on one zero, their energies agreed within 0.13 meV per atom in nine of ten, but about one magnetic run in fifty ended in another state."}, "notes": ["The values with spin–orbit coupling rest on a further run, with no atom moved. All the others leave it out.", "The hull is built from a list of measured and predicted phases of these elements, in the same method. Most of those were relaxed by a learned potential and then loosely by DFT, which in a few left the potential's cell as it was.", "A label such as Sn1 counts that element's sites, in the structure's order.", "The formation energy is relative to grey Sn, trigonal Se and orthorhombic S₈."], "caution": "Some of these results are doubtful; see the notes after them.", "values": {"formation_energy_eV_per_atom": -0.457, "energy_above_hull_meV_per_atom": 6, "cohesive_energy_eV_per_atom": 3.48, "band_gap_eV": 0.83, "gap_is_direct": false, "least_direct_gap_eV": 0.96, "density_g_per_cm3": 5.49, "volume_Å3_per_atom": 25.52, "magnetic_order": "none", "formation_energy_with_spin_orbit_eV_per_atom": -0.452, "band_gap_with_spin_orbit_eV": 0.79, "least_direct_gap_with_spin_orbit_eV": 0.87, "dimensions_of_bonding": 2, "is_polar": true, "nearest_neighbours_Å": {"Sn–S": 2.6, "Sn–Se": 2.69}, "neighbours": {"Sn1": "2 S at 2.61 Å and 4 Se (1 at 2.69, 2 at 2.70 and 1 at 2.71 Å) [SnS₂Se₄ octahedron]", "Sn2": "1 S at 2.60 Å and 5 Se (2 at 2.70 and 3 at 2.71 Å) [SnSSe₅ octahedron]", "Se1": "3 Sn at 2.71 Å", "Se2": "3 Sn (1 at 2.69 and 2 at 2.70 Å)", "Se3": "3 Sn (2 at 2.70 and 1 at 2.71 Å)", "S": "3 Sn (1 at 2.60 and 2 at 2.61 Å)"}, "shortest_distances_of_other_pairs_Å": {"Sn–Sn": 3.76}, "lowest_mixture_of_other_formulas": [{"formula": "SnSe2", "space_group": "P-3m1", "share_of_atoms": 0.75, "formation_energy_eV_per_atom": -0.443, "structure_is_from": "the Materials Project"}, {"formula": "SnS2", "space_group": "P-3m1", "share_of_atoms": 0.25, "formation_energy_eV_per_atom": -0.521, "structure_is_from": "the Materials Project"}], "energy_above_that_mixture_meV_per_atom": 6}, "structure": {"cell": {"a": 3.786, "b": 6.552, "c": 12.345}, "sites": [["Sn", "2a", 0, 0.082, -0.0014], ["Sn", "2a", 0, 0.4142, 0.5], ["Se", "2a", 0, 0.4183, 0.8707], ["Se", "2a", 0, 0.7516, 0.1282], ["Se", "2a", 0, 0.7504, 0.6273], ["S", "2a", 0, 0.0842, 0.3831]], "relaxed_in": "r²SCAN+rVV10", "before_relaxation": {"source": "a calculated one from the Open Quantum Materials Database", "space_group": "Pmn2_1", "cell": {"a": 3.819, "b": 6.622, "c": 13.411}, "sites": [["Sn", "2a", 0, 0.0269, 0], ["Sn", "2a", 0, 0.469, 0.4973], ["Se", "2a", 0, 0.3611, 0.8775], ["Se", "2a", 0, 0.6938, 0.1188], ["Se", "2a", 0, 0.802, 0.6187], ["S", "2a", 0, 0.1368, 0.3912]]}}, "notes_on_the_results": {"notes": ["DFT reaches this structure both by itself and after a learned potential has taken the relaxation's first steps. No distortion of lower symmetry was looked for, except any that an order of spins or orbitals brings, so the crystal may be unstable against one.", "Through its 4 Se and 2 S, Sn1 shares edges with 6 Sn. Through its 5 Se and 1 S, Sn2 shares edges with 6 Sn.", "The strongest bonds, judged by their lengths, form layers, and the shortest contact between those is Se–Se at 3.71 Å.", "Another structure of this formula, one from OQMD in space group P-1, lies 3 meV per atom above the crystal, which counts as a tie, and its volume is about 2% larger.", "No moments survive from a start with parallel spins.", "The band gap is indirect, from the zone-boundary point k = (0, 0.5, 0) to the zone-boundary point k = (0.5, 0.5, 0). The least direct gap lies at Γ. Here k is in the reciprocal axes of the conventional cell.", "At its size, the gap in r²SCAN+rVV10 is typically 20 to 40% too narrow, by our tests, and can be under half the real one."]}, "run_times": {"relaxation_and_ground_state": ["The learned potential PET-MAD, first guess at the structure, which DFT may not use (12 atoms): 17 s on 4 vCPUs (Intel Xeon).", "r²SCAN+rVV10 single point, 3 runs (12 atoms): from 16 s (48 k-points) to 48 s (30 k-points, spin-polarised) on 4 vCPUs (Intel Xeon), summing to 1.8 min.", "r²SCAN+rVV10 relaxation, 2 runs (12 atoms): 9 s (112 k-points, 2 steps) and 15 s (64 k-points, 7 steps) on 16 vCPUs (AMD EPYC).", "r²SCAN+rVV10 relaxation, 2 runs (12 atoms): 29 s (30 k-points, 5 steps) and 35 s (24 k-points, 6 steps) on 4 vCPUs (Intel Xeon).", "r²SCAN+rVV10 single point with band energies (12 atoms, 72 k-points, bands at 98 k-points): 15 s on 16 vCPUs (AMD EPYC).", "r²SCAN+rVV10 single point with band energies (12 atoms, 72 k-points, bands at 12 k-points): 58 s on 4 vCPUs (Intel Xeon).", "r²SCAN+rVV10+SOC single point with band energies (12 atoms, 48 k-points, bands at 14 k-points): 24 s on 16 vCPUs (Intel Xeon).", "Together these used 33 vCPU-minutes."]}}